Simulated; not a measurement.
{"formula": "C8H4Cu3IN8", "space_group": "C2/m", "property": "refractive index and optical absorption", "method": {"name": "r²SCAN+rVV10 by independent particles, moved to HSE06's gap, without excitons, local fields, phonons or spin–orbit coupling", "program": "dft", "known_error": "In our tests on 54 crystals with direct gaps over 1.2 eV, it missed the refractive index measured below the gap by 3% on average, while Abbe numbers were about a quarter too high, and absorption near the edge was often only half the measured."}, "notes": ["Local fields, which are strong in a molecule or a molecular ion, would lower the index most along its bonds, and can halve the birefringence. If p, d or f levels of I form a band edge, spin–orbit coupling mixes them, which can brighten a weak or forbidden transition, though not one that parity forbids, and can shrink the spread between polarisations.", "The onsets share the error of HSE06's gap. In our tests on 80 compounds of Cu or Ag, HSE06 missed the measured gap by 0.35 eV on average, and was usually too narrow.", "Coordinates of k are in the reciprocal axes of the conventional cell.", "The remaining notes are on the crystal's structure and ground state.", "r²SCAN binds monovalent Cu in halides too weakly against divalent Cu and the metal, by 0.3 to 0.5 eV for each Cu atom in our tests against measurement. So it makes the real CuCl, CuBr and CuI unstable, and halides with less Cu too stable.", "r²SCAN+rVV10 puts Cu's and Ag's filled d levels too high, so such a compound's gap is typically 0.6 to 1.1 eV too narrow, and can close."], "caution": "Some of these results are doubtful; see the notes after them.", "structure": {"cell": {"a": 13.425, "b": 12.619, "c": 7.845, "beta": 124.62}, "sites": [["Cu", "4g", 0, 0.1355, 0], ["Cu", "4h", 0, 0.1899, 0.5], ["Cu", "4i", 0.206, 0, 0.8038], ["C", "4i", 0.2736, 0, 0.2866], ["C", "4i", 0.4579, 0, 0.7073], ["C", "8j", 0.088, 0.4046, 0.397], ["C", "8j", 0.1808, 0.4043, 0.6084], ["C", "8j", 0.2306, 0.3051, 0.7196], ["N", "8j", 0.1467, 0.3137, 0.0657], ["N", "8j", 0.1535, 0.2126, 0.1229], ["N", "8j", 0.1665, 0.2163, 0.6802], ["N", "8j", 0.2461, 0.144, 0.8162], ["H", "4i", 0.2029, 0, 0.1221], ["H", "4i", 0.4713, 0, 0.1283], ["H", "8j", 0.0529, 0.3307, 0.3121], ["I", "4i", 0.0222, 0, 0.2843]], "relaxed_in": "r²SCAN+rVV10", "starting_structure": "a measured one from the Crystallography Open Database"}, "values": {"refractive_index_at_long_wavelengths": 2.08, "electronic_permittivity": 4.32, "refractive_index_at_589_nm": 2.17, "refractive_index_at_589_nm_by_polarisation": {"at 27° from c": 1.92, "at 62° from a": 2.22, "along b": 2.35}, "birefringence_at_long_wavelengths": 0.374, "birefringence_at_589_nm": 0.43, "abbe_number": 15, "onset_of_direct_absorption_at_1_per_μm_eV": 3.19, "onset_above_band_gap_eV": 0.12, "onset_of_direct_absorption_at_10_per_μm_eV": 3.7, "direct_absorption_at_589_nm_per_μm": 0, "efficiency_of_an_ideal_solar_cell_0.5_μm_thick_by_direct_absorption_percent": 2.7}, "ground_state": {"method": "r²SCAN+rVV10", "program": "dft", "energy_above_hull_meV_per_atom": 272, "magnetic_order": "none"}, "notes_on_the_results": {"notes": ["Every transition is moved up by 1.11 eV, which makes the least direct gap 3.08 eV, as in HSE06. That is also its band gap, to within 0.02 eV.", "The transition across r²SCAN+rVV10's least direct gap, at the zone-boundary point k = (0.5, 0.5, 0), is forbidden or nearly so: its Kane energy 2|p|²/m is under 0.01 eV. The first transition at that point whose mean Kane energy is 1 eV or more lies 2.07 eV higher.", "Some polarisation reaches 1 per μm at 3.17 eV, and at 3.38 eV all of them do, a spread of 0.21 eV. The first polarisation lies along b and the last at 11° from a, 90° apart.", "Up to 10 eV, the mean ε₂, smoothed by 0.1 eV, has peaks of 6.4 at 5.7 eV and 3.8 at 7.4 eV.", "Sunlight (AM1.5G) offers 1.5 mA/cm² above the band gap of 3.07 eV, of which a film 500 nm thick on a mirror, with no reflection at its front, absorbs 1.1. With only the radiative loss of a perfect absorber with that gap, a film's efficiency would be 2.7%.", "Spin–orbit coupling, which is left out, narrows the least direct gap by 0.11 eV, and may move the onsets by as much."]}, "run_times": {"this_property": ["HSE06 single point with band energies (48 atoms, 18 k-points, bands at 5 k-points): 53 s on 16 vCPUs (AMD EPYC).", "r²SCAN+rVV10 single point with independent-particle optics (48 atoms, 36 k-points, 276 bands, k·p interpolation between the k-points): 61 s on 16 vCPUs (AMD EPYC).", "r²SCAN+rVV10 single point with independent-particle optics (48 atoms, 36 k-points, 1 k-point for the optics, 65 empty bands): 36 s on 16 vCPUs (AMD EPYC).", "Together these used 40 vCPU-minutes."]}}